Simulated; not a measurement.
{"film": "Al3Ta", "face": "Al₃Ta(110)", "precursor": "TaCp(CO)4", "co_reactants": ["AlH(CH3)2"], "abbreviations": {"CpH": "cyclopentadiene, C5H6", "Cp": "cyclopentadienyl, C5H5"}, "about": "A calculated cycle of thermal atomic layer deposition (ALD), in growth on one face of the film itself, so it says nothing of nucleation on another material. Its values are calculated, and use a measurement only where they say so. The precursor and the process may never have been tried, and volatility wasn't calculated. * marks an adsorbed species, (g) a gas and (s) a solid. Formulas show which atoms are joined, and no multiple bonds.", "caveat": "In rev-vdW-DF2's tests of this slab with Cl, CO and an adatom, a finer k-mesh than the energies' moved an energy of adsorption by up to 0.01 eV (0.7%), a wider cell (where the site was the same) by 0.01 eV (0.6%), and more held layers by 0.04 eV (2.3%), where the percentages are of those energies' mean size.", "series": ["Thermal ALD on Al₃Ta(110) with AlH(CH3)2, in which the metal's precursor changes", "Thermal ALD on Al₃Ta(110) from TaCp(CO)4, in which the co-reactant changes", "Thermal ALD from TaCp(CO)4 and AlH(CH3)2, in which the film or its face changes"], "conditions": "Single AlH(CH3)2 units are in equilibrium with larger molecules, which are taken to land as such units with no barrier.", "method": {"slab": "The slab was cut from the crystal at rev-vdW-DF2's lattice (a = 3.846, c = 8.550 Å), and is 8.1 Å thick, with its lowest 57% of atoms held and Al outermost. In rev-vdW-DF2 it had the lowest surface energy of 23 endings of 9 low-index faces that aren't polar, each in its smallest cell, at chemical potentials midway between those of the film's equilibria with its two neighbouring solids.", "dft": "Plane-wave PAW DFT in our DFT code. Each adsorbed fragment and each step was calculated alone on a slab about 11 to 14 Å wide. Learned potentials proposed poses and paths, and rev-vdW-DF2 gave the structures and the adsorbates' harmonic vibrations. r²SCAN+rVV10, optB88-vdW and RPBE are single points on those. optB88-vdW is close kin to rev-vdW-DF2, so their agreement shows little. RPBE has no dispersion, and can leave a molecule unbound on those structures, which acts as a false barrier to its landing, so its kinetics means little for bulky precursors.", "network": "The steps were listed by rule: the loss of each ligand, the scissions of small fragments, chosen transfers of H and of ligands, and the ways to volatile products. A step outside that list may be faster. A metal complex or silane that any of our cycles doses is taken only in the pose in which it lands, even where a step makes it on the face. Some have a form that is lower by 0.2 to about 2 eV, so such a step can be far too slow. A larger ligand breaks down only by the one or two routes that a rough search with the learned potential PET-MAD found easiest, and takes H in one order. That choice matters: for one Ru precursor, adding other cycles' carbon fragments cut the growth 7 to 600 times, and the precursor's own deposition thousands of times. The co-reactant by itself runs on all this cycle's steps, which depend on the precursor's ligands, so its own deposit, and whether growth counts as self-limited, can differ greatly between cycles on one face.", "rates": "Harmonic transition-state theory, on the adsorbates' own modes less a saddle's lowest, with those under 50 cm⁻¹ raised to that, and ideal gases with their full entropy. There's no tunnelling, and equivalent paths count once. Diffusion and a molecule's landing in its adsorbed state are assumed to have no barrier. An atom joins or leaves a solid, with no barrier, as a bare adatom. On a flat face a lone one usually lies well above the solid, so the last ligand may leave more easily at a real step or island. A metal atom can also do so with one of the face's O, as at a kink, and in a further run with one halogen. Either can give etching, which may or may not be real. Where DFT's layers of a compound film's own elements, or of Al or Zn, gather into islands, atoms also pass straight between those and the solids, which can speed etching as well as growth, though a step's values are a lone adatom's. Other atoms first have to leave theirs.", "simulation": "Our own mean-field rate equations, with 15 sites a nm² and nothing fitted to measurements, ran from the clean face for up to 100 cycles. Residues can go on building up for thousands, so even a growth that isn't marked as still changing may later fall, or stop. By-products never return, one with a metal, Si or B but no C or H leaves no faster than its vapour pressure in that functional allows (where it isn't also a reactant, and the calculated solids and 100 Pa of O2 can make it up; RPBE's is often many powers of ten above the others', and can give false etching), and the face keeps its structure. In a cycle, residues stay on top and block the face, and a solid that their chemical potentials favour is only noted. The precursor was also run by itself, on the steps that all its cycles on this face share, and once more with its metal's carbides, nitrides, oxides and phosphides free to grow and one atomic layer of the film within reach. Any carbon of its own can also become graphite, with no barrier, in a third such run, and in no other. In those three its own O, and its N except on a nitride, are crowded as its other fragments are. No other solid has a surface of its own, so the model can miss the growth of an oxide that ends a real window. The cycles ended sooner only where they repeated exactly, or were very slow to integrate. Any others are marked as still changing if their deposit varied by over 5% plus 0.005 atoms a nm² in the last 30, unless they swing. A swing's mean can depend on the time steps. The metal and each calculated compound of the film's two elements can grow, with no barrier to nucleation or to mixing, though a bare metal atom reaches a compound only through its pure solid, and one atomic layer of the earlier film can react in each cycle, or in the whole of a reactant's run by itself. Many windows rest on that depth. Bare foreign adatoms that are under 1e-20 a site name no solid, unless the face also holds islands of them, or bare carbon chains.", "crowding": "A fragment's binding weakens as in DFT's layers of it, or of one with the same two or more atoms other than H, and steeply beyond the densest, which a small cell can make too sharp for a large ligand. Any other, and NH3, is raised by the layer's spreading pressure times its van der Waals footprint, and if it's volatile by at most its binding. Any attraction in DFT's layers is left out, unless single atoms gather into islands. A gas with a calculated vapour pressure counts as volatile above 1e-4 Pa, a sharp switch that can itself start or stop the growth. Only this cycle's own layers lend their curves, so another cycle on this face may crowd the same fragment differently. A molecule that may lie on top of the layer takes almost no room, so one that evaporates slowly can pile up past a layer. A metal complex's saddle is raised as its reactants are, and any other by the mean of its two sides. There are no hydrogen bonds between unlike species, so NH3 and H2O are hindered too much. In 5678 of our rev-vdW-DF2 calculations of a fragment or a saddle in a layer of another, made after this rule was chosen, the mean rise was 0.52 eV, and 0.80 eV by this rule, whose mean error was 0.50 eV (77% of the rises' mean size). 40% of those layers were of O, CO, Cl or F, and 75% on pure metals. A full layer can jam, since a step's products need their whole size in it, which can give a false lack of growth. Growth can be very sensitive to those sizes: making one residue 7% smaller cut one cycle's a hundredfold, and giving fragments that differ only in H their own sizes, in place of one, moved some onsets by over 200 K, in several functionals alike. The model also assumes that H crowds only H, that bare metal atoms crowd only each other, that a co-reactant's own O, N, halogen, Si, B, Al or Zn species crowd only each other (but for O beside a halide or oxide precursor), and that all the rest crowd each other. In DFT's layers those groups do crowd each other. The assumption stands in for a real layer's defects and for reactions on top of it, so the groups' amounts can add up to more than a real face holds. One further run has a single group. Where a layer was calculated in two cells, and its lone fragment binds more strongly in the wider one than in the narrower, that gain is left out, as is any smaller repulsion."}, "checks_against_measurements": ["This model missed our pass mark against published processes (70% of each outcome right, and temperatures within 50 K, better than guessing their median and 75% in order). So did an earlier version, whose cases guided its changes. It ran at its own doses, on flat faces, and is fitted to no case, but wasn't built blind to any. Growth counted, self-limited or not, at any temperature that the paper tried, unless one foreign solid stayed favoured. The figures are rev-vdW-DF2's. Its new cases are too few for a pass. Of 6 processes that grew the metal, it grew it in 3, but all of those are just old cases with one more dose. In 6 that grew an oxide or a nitride, it grew no metal, but nothing else either. For 7 precursors, its temperatures of decomposition were a mean 219 K from the published ones (42% of the absolute temperature; +162 K with its sign), or 120 K (23%; +40 K) if their carbon can become graphite, against 85 K for guessing their median. Many of the published ones are only upper bounds, and one is disputed. On the old cases, which are no test of the changes, it grew the metal in 19 of the 24 that did (RPBE in 4, and rev-vdW-DF2 in 2 if every adsorbate crowds every other), and wrongly in 3 of the 11 that didn't. It was off by 78 K (16%; +58 K) in 18 lowest reported temperatures of growth, against 47 K for guessing, and by 267 K (50%; +255 K) in 8 of decomposition, or 126 K (24%; +37 K) with graphite, against 86 K. Temperatures outside 50 to 650 °C count as those ends, and without graphite 9 of the 15 precursors didn't decompose below 650 °C. Most of the processes that grew the metal burn the ligands of Ru, Rh or Ir, and none confirms the model's growth from a chloride, or of a silicide or an aluminide.", "Against the tabulated enthalpies of 26 whole reactions of 12 precursors (halides, carbonyls and RuO₄), for each molecule of precursor, the mean absolute error was 1.57 eV (47% of the mean size) in rev-vdW-DF2, 1.59 (47%) in r²SCAN+rVV10, 1.94 (57%) in optB88-vdW and 1.76 (52%) in RPBE. Every one was too far uphill in every method, so the methods' spread doesn't show this error. VASP repeated three of them in all but RPBE, and was a further 0.05 to 0.36 eV uphill (2% to 13% of the error). In rev-vdW-DF2, 93 differences between them of over 0.3 eV (5.1 on average) were 15% off, and 95% had the right sign. So rev-vdW-DF2 missed our pass mark (0.5 eV and 15%). For 3 that burn two precursors' ligands, the mean absolute error was 5.53 eV (8.9% of the mean size) in rev-vdW-DF2, 4.46 (7.1%) in r²SCAN+rVV10, 5.67 (9.1%) in optB88-vdW and 4.88 (7.8%) in RPBE. So rev-vdW-DF2 missed our pass mark (the same).", "Against 15 barriers of small molecules on Ru, Rh, Ir and NiAl, derived from measurements (three are those of functionals that match molecular beams, one of them RPBE), the mean absolute error was 0.41 eV (46% of the mean size) in rev-vdW-DF2, 0.50 (55%) in r²SCAN+rVV10, 0.35 (39%) in optB88-vdW and 0.16 (18%) in RPBE. On average rev-vdW-DF2 put the 7 from the gas 0.56 eV (77%) too low, the 5 splittings on the surface 0.29 eV (31%) too low and the 3 recombinations 0.28 eV (22%) too high. In rev-vdW-DF2, 29 differences between them of over 0.2 eV (0.87 on average) were 58% off, and 86% had the right sign. So rev-vdW-DF2 missed our pass mark (0.2 eV and 25%, with differences under 50% off and 85% right in sign). RPBE met it. Trends between faces are barely tested. No measured case had a halogen, a precursor or a large ligand, or was on Mo or a silicide.", "Against 9 binding energies of H, O and small molecules on Ru, Rh and Ir, derived from measurements, the mean absolute error was 0.33 eV (29% of the mean size) in rev-vdW-DF2, 0.49 (43%) in r²SCAN+rVV10, 0.33 (29%) in optB88-vdW and 0.29 (25%) in RPBE. In rev-vdW-DF2, all of them were too strong. RPBE's error is mostly that of NH₃ and two alkanes, which it binds too weakly or not at all. So rev-vdW-DF2 missed our pass mark (0.2 eV and 25%, with differences under 50% off and 85% right in sign). Trends between faces are barely tested. No measured case had a halogen, a precursor or a large ligand, or was on Mo or a compound."], "this_network": {"fragments": 82, "steps": {"with a saddle": 111, "with no saddle on their lowest proposed path": 1, "with an estimated top": 6, "dropped, since a fragment of theirs falls apart by itself": 1}, "layers": 15}, "how_steps_are_given": "All are for the bare face, and count from reactants that lie apart, so crowding changes them. A rate is the constant times each reactant's coverage, and a landing's is for one site at its dose's pressure. The bonds and the prefactor are rev-vdW-DF2's, and the prefactor goes with the electronic barrier at 300 °C. The lists of fastest steps rank only scissions, chosen transfers and desorption, and not additions or most other reverse steps, which may be faster.", "cycle": {"simulation": "rev-vdW-DF2's at 400 °C", "outcome": "the cycles deposit an excess of the co-reactant's metal, with solid Al4C3 favoured; the co-reactant by itself, from the clean face, goes on depositing its own metal", "route": "A closed route for one unit of film, which doesn't run at any useful rate. It's pieced together from the commonest steps in any of that simulation's cycles, with a preference for taking up a co-reactant and for ordinary by-products.", "net": {"reaction": "TaCp(CO)4(g) + 5/3 [AlH(CH3)2]3(g) → Al3Ta(s) + 2 Al(CH3)3(g) + CpH(g) + 4 CO(g) + 4 CH4(g)", "electronic energy, and free energy at 200, 300 and 400 °C with each gas at 1 bar, in eV": {"rev-vdW-DF2": [2.17, -3.07, -4.14, -5.18], "r²SCAN+rVV10": [2.18, -3.06, -4.14, -5.18], "optB88-vdW": [2.79, -2.45, -3.52, -4.56], "RPBE": [0.81, -4.43, -5.51, -6.55]}, "agreement": "The functionals agree on the sign at 300 °C, where they differ by up to 1.99 eV, or 46% of its mean size.", "by_other_methods": {"about": "Enthalpy at 298 K, partly from measurement. The gases and the solid's free atoms are in each method, in Gaussians, with rev-vdW-DF2's vibrations. The atoms condense by their elements' measured enthalpies of sublimation (CRC Handbook, 2000), and a compound forms from its elements in rev-vdW-DF2. It has no spin–orbit coupling, whose lowering of a heavy atom would put deposition further downhill. No rate or simulation uses it. Against the tabulated enthalpies of 12 reductions of gaseous halides and oxides by H₂, the mean absolute error was 0.46 eV (20% of the mean size) in ωB97M-V, 0.55 (23%) in ωB97M(2) and 0.35 (15%) in CCSD(T). So ωB97M-V missed our pass mark (0.5 eV and 15%). On the 26 reactions by which the slabs' methods were checked, the mean absolute error was 0.72 eV (21% of the mean size) in ωB97M-V, 0.85 (25%) in ωB97M(2) and 0.32 (9.4%) in CCSD(T). On the 3 that burn ligands, the mean absolute error was 1.68 eV (2.7% of the mean size) in ωB97M-V, 1.68 (2.7%) in ωB97M(2) and 0.32 (2.1%) in CCSD(T) (on the 1 that gave a value). No scored case had Rh or Ir.", "enthalpy_at_25_°C_eV": {"CCSD(T)": 0.84, "ωB97M-V": 0.64, "ωB97M(2)": 1.5}}}, "doses": [{"dose": "TaCp(CO)4", "sum": "TaCp(CO)4(g) + Ta(Cp)* + 3 Al* → Al3Ta(s) + Ta(cyclo[CCHCHCHCH])* + CpH(g) + 4 CO(g)", "steps": [{"step": "TaCp(CO)4(g) → TaCp(CO)4*", "rev-vdW-DF2": [-0.85, 0.0, 3.6, 3.6, 3.6], "r²SCAN+rVV10": [-0.93, 0.0, 3.6, 3.6, 3.6], "optB88-vdW": [-0.89, 0.0, 3.6, 3.6, 3.6], "RPBE": [1.12, 1.12, -14.2, -12.0, -10.4]}, {"step": "TaCp(CO)4* → Ta(CO)4* + (Cp)*", "rev-vdW-DF2": [-1.1, 0.75, 6.0, 7.3, 8.3], "r²SCAN+rVV10": [-1.06, 0.91, 4.3, 5.9, 7.1], "optB88-vdW": [-1.07, 0.64, 7.3, 8.3, 9.1], "RPBE": [-1.45, 0.57, 8.0, 9.0, 9.6], "bonds_at_the_saddle": "Ta–C 2.61 Å", "log10_prefactor": 13.9}, {"step": "Ta(CO)4* → Ta(CO)3* + CO*", "rev-vdW-DF2": [0.18, 0.49, 7.9, 8.9, 9.5], "r²SCAN+rVV10": [0.28, 0.59, 6.8, 8.0, 8.7], "optB88-vdW": [0.18, 0.49, 7.9, 8.8, 9.5], "RPBE": [-0.08, 0.38, 9.1, 9.8, 10.4], "bonds_at_the_saddle": "Ta–C 2.32 Å", "log10_prefactor": 13.1}, {"step": "Ta(Cp)* → Ta(cyclo[CCHCHCHCH])* + H*", "rev-vdW-DF2": [0.81, 1.74, -4.2, -1.2, 0.8], "r²SCAN+rVV10": [0.97, 1.92, -6.0, -2.8, -0.5], "optB88-vdW": [0.79, 1.8, -4.7, -1.7, 0.4], "RPBE": [1.0, 1.95, -6.4, -3.0, -0.7], "bonds_at_the_saddle": "C–H 1.58 Å", "log10_prefactor": 14.1}, {"step": "Ta(CO)3* → Ta(CO)2* + CO*", "rev-vdW-DF2": [0.88, 1.48, -2.8, -0.1, 1.8], "r²SCAN+rVV10": [1.07, 1.56, -3.7, -0.8, 1.2], "optB88-vdW": [0.9, 1.52, -3.2, -0.4, 1.5], "RPBE": [1.03, 1.57, -3.8, -0.9, 1.1], "bonds_at_the_saddle": "Ta–C 3.12 Å", "log10_prefactor": 12.9}, {"step": "(Cp)* + H* → CpH*", "rev-vdW-DF2": [0.12, 0.69, 5.7, 7.0, 7.9], "r²SCAN+rVV10": [0.15, 0.69, 5.8, 7.0, 7.9], "optB88-vdW": [0.12, 0.79, 4.7, 6.1, 7.1], "RPBE": [0.13, 0.79, 4.7, 6.1, 7.2], "bonds_at_the_saddle": "C–H 1.41 Å", "log10_prefactor": 13.1}, {"step": "CpH* → CpH(g)", "rev-vdW-DF2": [0.91, 0.91, 8.3, 9.8, 10.9], "r²SCAN+rVV10": [0.89, 0.89, 8.5, 10.0, 11.0], "optB88-vdW": [0.96, 0.96, 7.7, 9.4, 10.5], "RPBE": [0.06, 0.06, 13.0, 13.1, 13.1], "log10_prefactor": 17.8}, {"step": "Ta(CO)2* → Ta(CO)* + CO*", "rev-vdW-DF2": [0.92, 1.43, -2.5, 0.2, 2.0], "r²SCAN+rVV10": [1.0, 1.53, -3.5, -0.7, 1.3], "optB88-vdW": [0.98, 1.43, -2.4, 0.2, 2.1], "RPBE": [1.22, 1.44, -2.5, 0.1, 2.0], "bonds_at_the_saddle": "Ta–C 3.31 Å", "log10_prefactor": 12.8}, {"step": "Ta(CO)* → Ta* + CO*", "rev-vdW-DF2": [1.26, 1.64, -3.4, -0.3, 1.8], "r²SCAN+rVV10": [1.44, 1.82, -5.3, -1.9, 0.5], "optB88-vdW": [1.28, 1.6, -3.0, 0.0, 2.1], "RPBE": [1.19, 1.45, -1.3, 1.4, 3.3], "bonds_at_the_saddle": "Ta–C 3.27 Å", "log10_prefactor": 14.1}, {"step": "CO* → CO(g)", "times": "4", "rev-vdW-DF2": [0.96, 0.96, 6.3, 7.9, 9.0], "r²SCAN+rVV10": [0.94, 0.94, 6.5, 8.1, 9.2], "optB88-vdW": [0.9, 0.9, 6.9, 8.4, 9.5], "RPBE": [11.1, 11.9, 12.4], "log10_prefactor": 16.4}, {"step": "Ta* → Ta(s)", "reaction_energy_eV": {"rev-vdW-DF2": -2.2, "r²SCAN+rVV10": -2.41, "optB88-vdW": -2.14, "RPBE": -2.03}}, {"step": "2 Ta(s) + Al* → Ta2Al(s)", "times": "1/2", "reaction_energy_eV": {"rev-vdW-DF2": -0.96, "r²SCAN+rVV10": -1.23, "optB88-vdW": -0.92, "RPBE": -1.01}}, {"step": "1/5 Ta2Al(s) + Al* → 2/5 Al3Ta(s)", "times": "5/2", "reaction_energy_eV": {"rev-vdW-DF2": -0.61, "r²SCAN+rVV10": -0.75, "optB88-vdW": -0.59, "RPBE": -0.6}}]}, {"dose": "AlH(CH3)2", "sum": "Ta(cyclo[CCHCHCHCH])* + 5/3 [AlH(CH3)2]3(g) → Ta(Cp)* + 2 Al(CH3)3(g) + 3 Al* + 4 CH4(g)", "steps": [{"step": "[AlH(CH3)2]3(g) → 3 AlH(CH3)2*", "times": "5/3", "rev-vdW-DF2": [-2.51, 0.0, 2.6, 1.5, -1.0], "r²SCAN+rVV10": [-2.96, 0.0, 2.7, 2.1, 1.0], "optB88-vdW": [-2.27, 0.0, 3.2, 2.1, -0.3], "RPBE": [-0.91, 0.0, 0.3, -2.1, -5.6]}, {"step": "AlH(CH3)2* → Al(CH3)2* + H*", "times": "5", "rev-vdW-DF2": [0.65, 0.65, 7.3, 8.5, 9.4], "r²SCAN+rVV10": [0.77, 0.77, 6.0, 7.5, 8.5], "optB88-vdW": [0.65, 0.65, 7.4, 8.6, 9.5], "RPBE": [0.62, 0.62, 7.6, 8.8, 9.6], "bonds_at_the_saddle": "Al–H 2.29 Å", "log10_prefactor": 14.3}, {"step": "Ta(cyclo[CCHCHCHCH])* + H* → Ta(Cp)*", "rev-vdW-DF2": [-0.81, 0.94, 3.4, 5.2, 6.4], "r²SCAN+rVV10": [-0.97, 0.95, 3.3, 5.0, 6.3], "optB88-vdW": [-0.79, 1.01, 2.6, 4.5, 5.8], "RPBE": [-1.0, 0.95, 3.3, 5.0, 6.3], "bonds_at_the_saddle": "C–H 1.58 Å", "log10_prefactor": 13.4}, {"step": "Al(CH3)2* → Al(CH3)* + CH3*", "times": "3", "note": "Its lowest proposed path had no saddle. Any further barrier is the height of a pose on that path over the lowest one.", "rev-vdW-DF2": [0.3, 0.3, 11.1, 11.7, 12.2], "r²SCAN+rVV10": [0.37, 0.37, 10.3, 11.1, 11.7], "optB88-vdW": [0.3, 0.3, 11.0, 11.7, 12.1], "RPBE": [0.17, 0.17, 12.4, 12.7, 12.9], "log10_prefactor": 14.3}, {"step": "Al(CH3)* → Al* + CH3*", "times": "3", "rev-vdW-DF2": [-0.06, 0.55, 6.1, 7.0, 7.7], "r²SCAN+rVV10": [0.07, 0.65, 5.0, 6.2, 7.0], "optB88-vdW": [-0.09, 0.56, 6.0, 7.0, 7.7], "RPBE": [-0.04, 0.62, 5.3, 6.4, 7.2], "bonds_at_the_saddle": "Al–C 2.16 Å", "log10_prefactor": 11.9}, {"step": "Al(CH3)2* + CH3* → Al(CH3)3*", "times": "2", "rev-vdW-DF2": [-0.18, 0.13, 9.7, 9.9, 10.1], "r²SCAN+rVV10": [-0.34, 0.04, 10.7, 10.8, 10.8], "optB88-vdW": [-0.12, 0.17, 9.3, 9.6, 9.9], "RPBE": [-0.01, 0.26, 8.3, 8.8, 9.2], "bonds_at_the_saddle": "Al–C 3.39 Å", "log10_prefactor": 11.1}, {"step": "Al(CH3)3* → Al(CH3)3(g)", "times": "2", "rev-vdW-DF2": [1.18, 1.18, 6.5, 8.5, 9.9], "r²SCAN+rVV10": [1.39, 1.39, 4.2, 6.6, 8.3], "optB88-vdW": [1.12, 1.12, 7.0, 9.0, 10.3], "RPBE": [0.26, 0.26, 13.0, 13.1, 13.1], "log10_prefactor": 18.8}, {"step": "CH3* + H* → CH4*", "times": "4", "rev-vdW-DF2": [-0.53, 1.15, 0.7, 2.9, 4.4], "r²SCAN+rVV10": [-0.6, 1.15, 0.7, 2.9, 4.4], "optB88-vdW": [-0.49, 1.23, -0.1, 2.2, 3.8], "RPBE": [-0.67, 1.16, 0.6, 2.8, 4.3], "bonds_at_the_saddle": "C–H 1.61 Å", "log10_prefactor": 13.0}, {"step": "CH4* → CH4(g)", "times": "4", "rev-vdW-DF2": [0.13, 0.13, 11.4, 11.4, 11.5], "r²SCAN+rVV10": [0.14, 0.14, 11.4, 11.4, 11.4], "optB88-vdW": [0.17, 0.17, 11.1, 11.2, 11.2], "RPBE": [-0.05, 0.0, 13.0, 13.0, 12.8], "log10_prefactor": 12.6}]}]}, "competing_reactions": {"fastest_steps_of_each_reactant_and_ligand": {"TaCp(CO)4*": [{"step": "TaCp(CO)4* → TaCp(CO)4(g)", "rev-vdW-DF2": [0.85, 0.85, 9.7, 11.2, 12.3], "r²SCAN+rVV10": [0.93, 0.93, 8.9, 10.6, 11.7], "optB88-vdW": [0.89, 0.89, 9.3, 10.9, 12.0], "RPBE": [-1.12, 0.0, 13.0, 13.1, 13.1], "log10_prefactor": 18.7}, {"step": "TaCp(CO)4* → TaCp(CO)3* + CO*", "rev-vdW-DF2": [-1.1, 0.27, 8.8, 9.3, 9.6], "r²SCAN+rVV10": [-1.11, 0.28, 8.7, 9.2, 9.5], "optB88-vdW": [-1.07, 0.21, 9.4, 9.8, 10.0], "RPBE": [-1.16, 0.24, 9.1, 9.5, 9.8], "bonds_at_the_saddle": "Ta–C 3.09 Å", "log10_prefactor": 11.7}, {"step": "TaCp(CO)4* → Ta(CO)4* + (Cp)*", "values": "as above"}], "AlH(CH3)2*": [{"step": "AlH(CH3)2* → AlH(CH3)* + CH3*", "rev-vdW-DF2": [0.29, 8.1, 9.0, 9.6], "r²SCAN+rVV10": [0.41, 0.54, 7.7, 8.7, 9.4], "optB88-vdW": [0.27, 0.53, 7.8, 8.8, 9.4], "RPBE": [0.15, 0.49, 8.2, 9.1, 9.7], "bonds_at_the_saddle": "Al–C 3.59 Å", "log10_prefactor": 13.4}, {"step": "AlH(CH3)2* → Al(CH3)2* + H*", "values": "as above"}, {"step": "AlH(CH3)2* → AlH(CH3)2(g)", "rev-vdW-DF2": [1.7, 1.7, 1.0, 4.0, 6.0], "r²SCAN+rVV10": [1.96, 1.96, -1.7, 1.8, 4.2], "optB88-vdW": [1.65, 1.65, 1.5, 4.4, 6.4], "RPBE": [1.01, 1.01, 8.3, 10.0, 11.2], "log10_prefactor": 18.9}], "(Cp)*": [{"step": "(Cp)* → cyclo[CCHCHCHCH]* + H*", "rev-vdW-DF2": [0.9, 1.55, -2.2, 0.4, 2.2], "r²SCAN+rVV10": [0.96, 1.54, -2.1, 0.5, 2.3], "optB88-vdW": [0.85, 1.66, -3.4, -0.6, 1.4], "RPBE": [0.92, 1.75, -4.3, -1.4, 0.7], "bonds_at_the_saddle": "C–H 1.59 Å", "log10_prefactor": 14.0}], "CO*": [{"step": "CO* → CO(g)", "values": "as above"}, {"step": "CO* → C* + O*", "rev-vdW-DF2": [-0.78, 0.78, 4.2, 5.5, 6.5], "r²SCAN+rVV10": [-0.87, 0.84, 3.4, 4.9, 6.0], "optB88-vdW": [-0.95, 0.67, 5.3, 6.5, 7.3], "RPBE": [-0.39, 1.1, 0.7, 2.7, 4.0], "bonds_at_the_saddle": "C–O 1.84 Å", "log10_prefactor": 12.3}], "CH3*": [{"step": "CH3* → CH2* + H*", "rev-vdW-DF2": [0.58, 1.52, -2.6, 0.0, 1.8], "r²SCAN+rVV10": [0.62, 1.48, -2.1, 0.3, 2.1], "optB88-vdW": [0.56, 1.65, -4.0, -1.2, 0.8], "RPBE": [0.72, 1.81, -5.6, -2.6, -0.4], "bonds_at_the_saddle": "C–H 1.67 Å", "log10_prefactor": 13.3}, {"step": "CH3* → CH3(g)", "rev-vdW-DF2": [2.13, 2.13, -6.2, -2.5, 0.1], "r²SCAN+rVV10": [1.94, 1.94, -4.2, -0.8, 1.5], "optB88-vdW": [2.14, 2.14, -6.3, -2.6, 0.0], "RPBE": [1.8, 1.8, -2.7, 0.4, 2.6], "log10_prefactor": 16.2}]}, "the_precursor_alone": {"gases_given_off_less_taken_up_per_nm2": {"CO(g)": 12, "TaCp(CO)4(g)": -2.9, "H2(g)": 0.4, "CpH(g)": 0.028}, "left_on_each_nm2": {"Ta(Cp)*": 2.0, "Ta(cyclo[CCHCHCHCH])*": 0.84, "Al*": 0.29}, "one_of_its_routes": "TaCp(CO)4(g) → Ta(Cp)* + 4 CO(g)", "steps": [{"step": "TaCp(CO)4(g) → TaCp(CO)4*", "values": "as above"}, {"step": "TaCp(CO)4* → TaCp(CO)3* + CO*", "values": "as above"}, {"step": "TaCp(CO)3* → TaCp(CO)2* + CO*", "rev-vdW-DF2": [-0.15, 1.15, 1.1, 3.2, 4.7], "r²SCAN+rVV10": [-0.13, 1.31, -0.6, 1.9, 3.6], "optB88-vdW": [-0.07, 1.18, 0.8, 3.0, 4.6], "RPBE": [-0.27, 0.95, 3.3, 5.0, 6.3], "bonds_at_the_saddle": "Ta–C 2.27 Å", "log10_prefactor": 13.4}, {"step": "TaCp(CO)2* → TaCp(CO)* + CO*", "rev-vdW-DF2": [0.16, 0.55, 7.2, 8.2, 8.9], "r²SCAN+rVV10": [0.23, 0.57, 6.9, 8.0, 8.7], "optB88-vdW": [0.23, 0.6, 6.7, 7.8, 8.5], "RPBE": [0.3, 0.73, 5.3, 6.6, 7.6], "bonds_at_the_saddle": "Ta–C 2.52 Å", "log10_prefactor": 13.0}, {"step": "TaCp(CO)* → Ta(Cp)* + CO*", "rev-vdW-DF2": [1.15, 1.67, -4.4, -1.3, 0.9], "r²SCAN+rVV10": [1.24, 1.86, -6.3, -2.9, -0.4], "optB88-vdW": [1.17, 1.68, -4.4, -1.3, 0.9], "RPBE": [0.85, 1.67, -4.3, -1.2, 1.0], "bonds_at_the_saddle": "Ta–O 2.76 Å", "log10_prefactor": 13.5}, {"step": "CO* → CO(g)", "times": "4", "values": "as above"}]}, "by_thermodynamics": {"about": "Each reactant's most favourable overall reaction by itself or with the film, whatever its rate, among the calculated solids and this network's gases, by rev-vdW-DF2's free energy at 300 °C.", "TaCp(CO)4": {"reaction": "40/13 Al3Ta(s) + TaCp(CO)4(g) → 4/3 Al2O3(s) + 1.641 Al4C3(s) + 53/13 TaC(s) + 5/2 H2(g)", "electronic energy, and free energy at 200, 300 and 400 °C with each gas at 1 bar, in eV": {"rev-vdW-DF2": [-19.37, -19.75, -19.68, -19.61], "r²SCAN+rVV10": [-20.83, -21.21, -21.14, -21.07], "optB88-vdW": [-20.74, -21.12, -21.04, -20.98], "RPBE": [-13.21, -13.59, -13.51, -13.45]}, "agreement": "The functionals agree on the sign at 300 °C, where they differ by up to 7.63 eV, or 40% of its mean size."}, "AlH(CH3)2": {"reaction": "5/13 Al3Ta(s) + AlH(CH3)2(g) → 7/13 Al4C3(s) + 5/13 TaC(s) + 7/2 H2(g)", "electronic energy, and free energy at 200, 300 and 400 °C with each gas at 1 bar, in eV": {"rev-vdW-DF2": [-1.95, -2.14, -2.34], "r²SCAN+rVV10": [-0.48, -1.92, -2.11, -2.31], "optB88-vdW": [-0.63, -2.07, -2.26, -2.46], "RPBE": [0.49, -0.95, -1.15, -1.34]}}}, "decomposition_in_the_gas": {"method": "Single points in Gaussian bases in our DFT code, on PBE0-D3(BJ) structures, for the single steps that a search with the learned potential OrbMol-v2 found likeliest. Saddles have transition-state theory's rates, and bonds that break without one a ceiling, from rejoining at every collision. Surfaces, chains and routes of several steps aren't counted, and can be far faster. Against 5 measured rates of silanes' and aluminium alkyls' eliminations at high pressure, the rates were off by a mean factor of 18.1 in ωB97M-V, 19.8 in PBE0-D3(BJ) and 86.0 in r²SCAN-D4. So ωB97M-V missed our pass mark (tenfold, with differences under 50% off and 85% right in sign). No transition metal's rate was checked, nor the slowing at low pressure. These rates aren't in the simulation.", "TaCp(CO)4": {"fastest_at_400_°C": "TaCp(CO)4 → TaCp(CO)3 + CO", "doubts": ["Some of these results are doubtful; see the notes after them."], "log10 of a ceiling on the calculated channels' forward rate per second at 200, 300 and 400 °C": {"ωB97M-V": [-0.8, 2.6, 4.9], "PBE0-D3(BJ)": [-5.3, -1.1, 1.8], "r²SCAN-D4": [-6.6, -2.2, 0.9], "ωB97M(2)": [-4.7, -0.6, 2.2], "CCSD(T)": [-3.4, 0.5, 3.1]}, "notes_on_the_results": {"doubts": ["The fastest channel, TaCp(CO)4 → TaCp(CO)3 + CO, needs a change of spin, so its real rate may be lower by many powers of ten."]}}, "AlH(CH3)2": {"fastest_at_400_°C": "AlH(CH3)2 → AlH(CH3) + CH3", "doubts": ["Some of these results are doubtful; see the notes after them."], "log10 of a ceiling on the calculated channels' forward rate per second at 200, 300 and 400 °C": {"ωB97M-V": [-20.9, -14.0, -9.5], "PBE0-D3(BJ)": [-19.9, -12.5, -7.8], "r²SCAN-D4": [-18.8, -11.5, -6.9], "ωB97M(2)": [-21.1, -13.9, -9.3], "CCSD(T)": [-20.2, -13.2, -8.7]}, "notes_on_the_results": {"doubts": ["The splitting of Al2H2(CH3)4 or Al3H3(CH3)6 isn't counted as decomposition. The total lacks their reactions with each other, and the oligomers' own channels."]}}}}, "simulated_growth": {"about": "Simulated every 25 °C. Growth is the metal's atoms a nm² in the last cycle, and counts from 0.15. It's unlimited, as in chemical vapour deposition, if it's over 30 or if a dose of the precursor by itself still deposits over a quarter as much after 200 to 1,900 s of it, on the shared steps, which lack any traps or routes that this cycle's add. That deposit may then still be changing, by tenfold or more. What one reactant deposits otherwise is named at about that share, and etching is a net loss of the metal. Such rates assume an endless supply of gas. Self-limited growth needn't be saturated, since the cycle may clear the residues that stop a reactant by itself. A window is where growth is self-limited, the metal's share of the deposit is within 9 at.% of the film's, the precursor doesn't go on depositing with its residues, and no foreign solid is named. One is named only if it's favoured at the end of every dose (in unlimited growth, of the precursor's), among the elements and the incomplete set of compounds, nearly all binary, that were calculated. The face also has to hold over one atom a nm² of each of its foreign elements, even if only in whole ligands, so a solid may be favoured within a window too. Of several, the one that gains most for each of its atoms is named, though another may be more stable. All four functionals put every checked deposition from a halide, a carbonyl or RuO4 too far uphill, by about half of its enthalpy's mean size, so a lack of growth, or etching, may be false even where they agree.", "doubt": "The precursor's carbon has no sink in the model's main runs, so any that stays shuts the face, and limits the growth by assumption. A lack of deposition by the precursor alone, or a window's upper end, is therefore no sign that it's stable. In the other limit, if its carbon can also become graphite with no barrier, which may be too easy, the precursor alone first goes on depositing at 550 °C in rev-vdW-DF2.", "rev-vdW-DF2": {"outcomes": {"50 to 150 °C": "no growth of Al3Ta, with solid C favoured", "175 °C": "no growth of Al3Ta, with solid C favoured; the co-reactant by itself, from the clean face, goes on depositing its own metal", "200 to 225 °C": "the cycles deposit an excess of the co-reactant's metal, with solid C favoured; the co-reactant by itself, from the clean face, goes on depositing its own metal", "250 to 525 °C": "the cycles deposit an excess of the co-reactant's metal, with solid Al4C3 favoured; the co-reactant by itself, from the clean face, goes on depositing its own metal", "550 °C": "the cycles deposit an excess of the co-reactant's metal, off the film's composition, with solid Al4C3 favoured; the co-reactant by itself, from the clean face, goes on depositing its own metal", "575 to 625 °C": "the cycles deposit an excess of the co-reactant's metal, off the film's composition, with solid TaC favoured; the co-reactant by itself, from the clean face, goes on depositing its own metal", "650 °C": "the cycles deposit an excess of the co-reactant's metal, off the film's composition; the co-reactant by itself, from the clean face, goes on depositing its own metal"}, "°C": [150, 200, 250, 300, 350], "Ta in a cycle": [0, 0, 0, 0, 0, 0, 0], "Ta from the precursor alone, with no sink for its carbon": [0, 0, 0, 0, 0, 0, 0], "Ta from the precursor alone, if its residues can form solids, and its carbon graphite, with no barrier": [0, 0, 0, 0, 0, 0, 0], "atoms from AlH(CH3)2 alone, in one dose after a long exposure of the clean face": [0], "still_changing_in_the_last_cycle": "175 and 250 to 400 °C", "C left in broken ligands by its first dose": [0.007, 0.0086, 0.0077, 0.019, 0.21, 1.6, 4.2], "at_175_°C_where_the_cycles_give_no_growth": {"left_on_each_nm2": {"Al*": 17, "AlH2(CH3)*": 8.5, "TaCp(CO)*": 2.8, "H*": 0.66}, "most_limiting_step": "Ta(CO)* → Ta* + CO*, in the dose and purge of AlH(CH3)2. Its barrier on the bare face is 1.64 eV. Made ten times faster both ways, it raises the growth a few cycles later from 4.4e-07 to 4.2e-06, the most of 24 tried that pile up no residue. Over the last 20 of 200 more cycles the mean growth is 5.6e-06 with that haste, and 1.3e-06 without. It makes a bare adatom, which real growth may not need."}}, "r²SCAN+rVV10": {"outcomes": {"50 to 175 °C": "no growth of Al3Ta, with solid C favoured", "200 to 225 °C": "no growth of Al3Ta, with solid C favoured; the co-reactant by itself, from the clean face, goes on depositing its own metal", "250 °C": "the cycles deposit an excess of the co-reactant's metal, with solid C favoured; the co-reactant by itself, from the clean face, goes on depositing its own metal", "275 °C": "the cycles deposit an excess of the co-reactant's metal, with solid Al2O3 favoured; the co-reactant by itself, from the clean face, goes on depositing its own metal", "300 to 625 °C": "the cycles deposit an excess of the co-reactant's metal, with solid Al4C3 favoured; the co-reactant by itself, from the clean face, goes on depositing its own metal", "650 °C": "the cycles deposit an excess of the co-reactant's metal, off the film's composition, with solid Al4C3 favoured; the co-reactant by itself, from the clean face, goes on depositing its own metal"}, "°C": [150, 200, 250, 300, 350], "Ta in a cycle": [0, 0, 0, 0, 0, 0, 0], "Ta from the precursor alone, with no sink for its carbon": [0, 0, 0, 0, 0, 0, 0], "Ta from the precursor alone, if its residues can form solids, and its carbon graphite, with no barrier": [0, 0, 0, 0, 0, 0, 0], "atoms from AlH(CH3)2 alone, in one dose after a long exposure of the clean face": [0, 0, 0.33, 9.9, 120, 920, 5700], "still_changing_in_the_last_cycle": "200 and 300 to 325 °C", "C left in broken ligands by its first dose": [0, 0, 0, 0, 0.0079, 0.048, 0.46], "at_225_°C_where_the_cycles_give_no_growth": {"left_on_each_nm2": {"Al*": 15, "AlH2(CH3)*": 8.5, "TaCp(CO)*": 2.8, "H*": 0.55}, "most_limiting_step": "None was confirmed. Making Ta(CO)* → Ta* + CO* ten times faster both ways raises the growth a few cycles later from 1.1e-06 to 1e-05, the most of 23 tried that pile up no residue, but that gain fades. Over the last 20 of 200 more cycles the mean growth is 1.6e-06 with that haste, and 1e-06 without. No other step was followed so long."}}, "optB88-vdW": {"outcomes": {"50 to 175 °C": "no growth of Al3Ta, with solid C favoured", "200 °C": "no growth of Al3Ta, with solid C favoured; the co-reactant by itself, from the clean face, goes on depositing its own metal", "225 to 250 °C": "the cycles deposit an excess of the co-reactant's metal, with solid C favoured; the co-reactant by itself, from the clean face, goes on depositing its own metal", "275 to 475 °C": "the cycles deposit an excess of the co-reactant's metal, with solid Al4C3 favoured; the co-reactant by itself, from the clean face, goes on depositing its own metal", "500 to 600 °C": "the cycles deposit an excess of the co-reactant's metal, off the film's composition, with solid Al4C3 favoured; the co-reactant by itself, from the clean face, goes on depositing its own metal", "625 °C": "the cycles deposit an excess of the co-reactant's metal, off the film's composition; the co-reactant by itself, from the clean face, goes on depositing its own metal", "650 °C": "the cycles deposit an excess of the co-reactant's metal, off the film's composition; a dose converts or removes nearly all of the main solid within reach, so the amounts may depend on that assumed depth; the co-reactant by itself, from the clean face, goes on depositing its own metal"}, "°C": [150, 200, 250, 300, 350], "Ta in a cycle": [0, 0, 0, 0, 0, 0, 0], "Ta from the precursor alone, with no sink for its carbon": [0, 0, 0, 0, 0, 0, 0], "Ta from the precursor alone, if its residues can form solids, and its carbon graphite, with no barrier": [0, 0, 0, 0, 0, 0, 0], "atoms from AlH(CH3)2 alone, in one dose after a long exposure of the clean face": [0, 0, 0.27, 6.2, 54, 500, 4000], "still_changing_in_the_last_cycle": "250 °C", "C left in broken ligands by its first dose": [0.039, 0.04, 0.023, 0.024, 0.18, 1.6, 4.3], "at_200_°C_where_the_cycles_give_no_growth": {"left_on_each_nm2": {"Al*": 17, "AlH2(CH3)*": 8.2, "TaCp(CO)*": 2.6, "H*": 0.39}}}, "RPBE": {"outcomes": {"50 to 150 °C": "no growth of Al3Ta", "175 to 650 °C": "the cycles deposit an excess of the co-reactant's metal; the co-reactant by itself, from the clean face, goes on depositing its own metal"}, "°C": [150, 200, 250, 300, 350], "Ta in a cycle": [0, 0, 0, 0, 0, 0, 0], "Ta from the precursor alone, with no sink for its carbon": [0, 0, 0, 0, 0, 0, 0], "Ta from the precursor alone, if its residues can form solids, and its carbon graphite, with no barrier": [0, 0, 0, 0, 0, 0, 0], "atoms from AlH(CH3)2 alone, in one dose after a long exposure of the clean face": [0, 0.12, 1.9, 2.5, 8.4, 40, 260], "C left in broken ligands by its first dose": [0, 0, 0, 0, 0, 0, 0], "at_150_°C_where_the_cycles_give_no_growth": {"left_on_each_nm2": {"Al*": 16, "AlH2(CH3)*": 2.3, "AlH3*": 2.1, "H*": 1.2}}}, "rev-vdW-DF2, if every adsorbate crowds every other": {"50 to 175 °C": "no growth of Al3Ta, with solid C favoured", "200 to 275 °C": "no growth of Al3Ta, with solid C favoured; the co-reactant by itself, from the clean face, goes on depositing its own metal", "300 to 500 °C": "the cycles deposit an excess of the co-reactant's metal, with solid C favoured; the co-reactant by itself, from the clean face, goes on depositing its own metal", "525 °C": "the cycles deposit an excess of the co-reactant's metal, with solid Al4C3 favoured; the co-reactant by itself, from the clean face, goes on depositing its own metal", "550 to 600 °C": "the cycles deposit an excess of the co-reactant's metal; the co-reactant by itself, from the clean face, goes on depositing its own metal", "625 to 650 °C": "the cycles deposit an excess of the co-reactant's metal, with solid C favoured; the co-reactant by itself, from the clean face, goes on depositing its own metal"}}, "one_simulated_cycle": {"about": "Only the largest amounts are given.", "doses": [{"dose": "TaCp(CO)4", "gases_given_off_less_taken_up": {"H2(g)": 0.11}, "left_after_its_purge": {"Al*": 17, "Ta(Cp)*": 1.9, "Ta(cyclo[CCHCHCHCH])*": 1.0}, "change_in_solids": {"Al(s)": 0.085}}, {"dose": "AlH(CH3)2", "gases_given_off_less_taken_up": {"AlH(CH3)2(g)": -200000, "Al(CH3)3(g)": 110000, "AlH2(CH3)(g)": 80000, "H2(g)": 26000, "[AlH(CH3)2]2(g)": -3800, "AlH3(g)": 95, "CH3(g)": 41}, "left_after_its_purge": {"Al*": 17, "Ta(Cp)*": 2.1, "Ta(cyclo[CCHCHCHCH])*": 0.78}, "change_in_solids": {"Al(s)": 17000}}]}, "simulated_window_up_to_400_°C": {"rev-vdW-DF2": "none", "r²SCAN+rVV10": "none", "optB88-vdW": "none", "RPBE": "none", "agreement": "No functional has one.", "rev-vdW-DF2, if every adsorbate crowds every other": "none"}}